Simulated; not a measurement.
{"formula": "Ba2NF", "space_group": "I4_1/amd", "property": "orbital make-up of the electronic states", "method": {"name": "r²SCAN, with Löwdin's projections of the states", "program": "our DFT code", "known_error": "In our tests on 61 crystals, our DFT code and VASP agreed within 0.05 eV on a centre and 1 point on a share nine times in ten, but another choice of orbitals often changes a share by 10 to 60% of itself, and typically moves a centre by 0.1 eV, or by 0.3 for an early metal's d and 0.7 for a metal's p."}, "notes": ["Our DFT code projects the states on free atoms' orbitals, made orthogonal by Löwdin's method, and our own script averages over energy, so counts and shares are approximate.", "A shell's centre is the mean energy of the middle 80% of its filled states, over all its element's atoms, and its marks are the means around their 10% and 90% points. Its count includes its share of the bonds, so a formally empty shell has one too.", "What a shell has below the lowest energy that is counted, as in the 2s bands of N, O and F, is left out, so its count can be short.", "Energies are from the valence-band top, and states are counted down to −12 eV, or −17 for Ba 5p. A shell may have gaps between its marks, so its centre is a mean and needn't be a level. Weight in a distant band can pull a mark far out, and the centre too.", "The shares of the highest filled and the lowest empty state are means over any states that are degenerate with them. Those within 0.3 eV can differ, since a flatter band nearby can outweigh that state.", "The rest of the states lies in shells that aren't named, such as most elements' outer s, or in no orbital, as between the atoms. Most metals' empty p shells aren't projected on, so their neighbours' counts and shares take in part of that weight.", "The empty d shell of Ba is projected on for the shares, and not for the counts.", "The d shell of Ba is wide enough to take in part of the neighbours' states, so its weight in the filled states can be too high.", "These states are calculated without spin–orbit coupling, which would split Ba 5p."], "values": {"filled_shells": {"Ba 5p": {"electrons_per_atom": 5.9, "centre_eV": -13.19, "lower_mark_eV": -14.1, "upper_mark_eV": -12.0}, "N 2p": {"electrons_per_atom": 4.7, "centre_eV": -0.98, "lower_mark_eV": -1.7, "upper_mark_eV": -0.4}, "F 2p": {"electrons_per_atom": 5.7, "centre_eV": -6.4, "lower_mark_eV": -6.7, "upper_mark_eV": -6.1}}, "shares_within_0.3_eV_of_the_valence_band_top_percent": {"N 2p": 75, "Ba 5d": 16, "the rest": 9}, "shares_within_0.3_eV_of_the_conduction_band_bottom_percent": {"Ba 5d": 94, "N 2p": 4, "the rest": 1}, "shares_of_the_highest_filled_state_percent": {"N 2p": 84, "Ba 5d": 7, "the rest": 8}, "shares_of_the_lowest_empty_state_percent": {"Ba 5d": 100}}, "structure": {"origin_choice": 2, "cell": {"a": 5.678, "c": 11.489}, "sites": [["Ba", "8e", 0, 0.25, 0.1055], ["N", "4a", 0, 0.75, 0.125], ["F", "4b", 0, 0.25, 0.375]], "relaxed_in": "r²SCAN", "starting_structure": "a calculated one from the Alexandria database"}, "ground_state": {"method": "r²SCAN", "program": "our DFT code", "energy_above_hull_meV_per_atom": 42, "magnetic_order": "none"}, "notes_on_the_results": {"notes": ["The highest energy at which Ba 5p holds most of the states is −12.60 eV, and the next band begins 1.20 eV above that.", "The remaining notes are on the crystal's structure and ground state.", "The crystal lies 42 meV per atom above another structure of this formula, one from the Materials Project in space group R-3m.", "At its size, the gap in r²SCAN is typically 20 to 40% too narrow, by our tests, and can be under half the real one."]}, "run_times": {"this_property": ["Our DFT code, r²SCAN single point with density of states, 2 runs (8 atoms, 6×6×6 k-mesh, 11×11×11 k-mesh for the density of states): 6 to 7 s each on 16 vCPUs (AMD EPYC).", "Of these, the runs added for the analysis of the shells (methods run: r²SCAN) used 96 vCPU-seconds.", "Of these, the runs added for the analysis of the band edges (methods run: r²SCAN) used 1.9 vCPU-minutes.", "A calculation may also rest on runs that weren't added for it."]}}